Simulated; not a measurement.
{"formula": "Mg2Ni3IrSi4", "space_group": "P-4m2", "property": "Mössbauer parameters", "of": {"nucleus": "193Ir"}, "method": {"name": "r²SCAN", "program": "dft", "known_error": "These runs use's own PAW data, which differ from the ground state's."}, "notes": ["Spin–orbit coupling is left out, which can move the gradients at and beside Ir. In our tests it moved some heavy elements' by next to nothing, and Bi's in Bi₂Se₃ by over half."], "values": {"sites": {"Ir": {"isomer_shift_mm_per_s": 0.68, "quadrupole_splitting_mm_per_s": 1.3, "Vzz_1e21_V_per_m2": 8.44, "asymmetry": 0, "Vzz_axis": "along c"}}}, "structure": {"cell": {"a": 3.743, "c": 10.022}, "sites": [["Mg", "2g", 0, 0.5, 0.255], ["Ni", "1a", 0, 0, 0], ["Ni", "2g", 0, 0.5, 0.6359], ["Ir", "1b", 0.5, 0.5, 0], ["Si", "1c", 0.5, 0.5, 0.5], ["Si", "1d", 0, 0, 0.5], ["Si", "2g", 0, 0.5, 0.8589]], "relaxed_in": "r²SCAN", "starting_structure": "a calculated one from the Alexandria database"}, "ground_state": {"method": "r²SCAN", "program": "dft", "energy_above_hull_meV_per_atom": 54, "magnetic_order": "none"}, "notes_on_the_results": {"notes": ["The parameters are for atoms at rest. Velocities are for the γ ray of 73 keV. The splitting has the sign of eQVzz, for the ground level's tabulated quadrupole moment Q of +751 mb (Stone, IAEA, INDC(NDS)-0833, 2021).", "By Löwdin's projections in the DFT code, Ir's d orbitals hold 8.20 electrons, and dxy + dx²−y² − (dxz + dyz)/2 − dz² is −0.08, with z along the axis of Vzz. These counts move charge from anions to cations, so they compare only between sites with like neighbours, and to about 0.03 electron. A positive imbalance makes Vzz more positive, but uneven p orbitals, which aren't counted, often outweigh it.", "The isomer shift is against Ir metal, from the density at the nucleus by a straight line that is fitted to the measured shifts of 7 sites. So few sites make the known error itself unsure, and five of them are complex ions, which we calculated in salts of our own choice."]}, "run_times": {"this_property": ["r²SCAN single point with electric field gradients (10 atoms, 2,890 k-points): 2.2 min on 4 vCPUs (Intel Xeon).", "r²SCAN single point with electric field gradients on a coarser k-mesh as a check (10 atoms, 1,296 k-points): 30 s on 4 vCPUs (Intel Xeon).", "r²SCAN single point (10 atoms, 600 k-points): 36 s on 4 vCPUs (Intel Xeon).", "Together these used 13 vCPU-minutes."]}}